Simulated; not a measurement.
{"reaction": "BH2Ph → BH + C6H6", "what": "Reductive elimination of H–Ph from phenylborane, in the gas", "ligands": {"Ph": "phenyl"}, "about": "Each species is calculated as one uncharged molecule in vacuum, in its lowest form found, whatever its form in a real solid, liquid or vapour. Molecules are chosen to fill series, and some have never been made.", "series": ["Reductive elimination of H–Ph from MH2Ph, in the gas", "Reductive elimination of H–X from BH2X, in the gas"], "method": {"program": "The DFT code, in Gaussian basis sets, with all electrons and scalar relativity (X2C).", "structures": "Shapes, conformers and spins were searched with the learned potential OrbMol-v2. The lowest few of each spin were then relaxed in PBE0-D3(BJ), which also gave the harmonic vibrations. That used x2c-TZVPPall on C and H, and the energies' basis on other atoms.", "energies": "Single points on those structures, each with a search for lower electronic states, in x2c-TZVPPall (quadruple zeta from K on) with added diffuse functions, and with no counterpoise correction. Open shells are unrestricted, and so is a singlet where that lowers it. Each species has the spin that is lowest in ωB97M-V, which is the main method. ωB97M(2) is a double hybrid.", "CCSD(T)": "On restricted Hartree–Fock orbitals, in x2c-TZVPPall, plus MP2's change on going to x2c-QZVPPall with added diffuse functions. Hf to Hg instead have cc-pwCVTZ-PP and cc-pwCVQZ-PP, with core potentials. The valence is correlated, with any shells just under it, and the rest is frozen. It isn't extrapolated to a complete basis.", "thermal_terms": "An ideal gas at 1 bar, of rigid rotors with PBE0-D3(BJ)'s unscaled harmonic vibrations. The entropy of modes under about 100 cm⁻¹ is damped by Grimme's formula. Only one conformer counts, so entropies and free energies of floppy molecules are rough. All the methods share these terms, and the spin–orbit shift.", "charges_and_bond_orders": "Intrinsic charges and spin populations come from the DFT code's own form of intrinsic atomic orbitals, and bond orders are Wiberg–Mayer indices in similar orbitals.", "spin_orbit_coupling": "Only degenerate radicals' first-order lowering is counted, from their PBE0 orbitals, or for a free atom from the DFT code's built-in PBE atom."}, "check_against_measurements": "This reaction counts as unchecked, as the check had too few cases like it. On 16 measured enthalpies of reductive elimination (of H2, CH4, SiH4 or a halogen, mostly from groups 13 and 14), ωB97M-V is off by a mean of 11 kJ/mol (3.7%), and passes the marks that were set beforehand.", "check_of_the_search": "Of 139 random reactions that were searched again, with 2.5 times the effort and other random starts, 0 of 263 species and 2 of 32 saddles came out over 4 kJ/mol lower. The largest fall in a barrier was 41 kJ/mol (13%). The reaction enthalpies moved by a mean of 0.1 kJ/mol (0.04%). That leaves out 1 whose repeat hadn't ended.", "doubts": ["Some of these results are doubtful; see the notes after them."], "products_less_reactants": {"enthalpy_at_298_K_kJ_per_mol": {"ωB97M-V": 378.7, "PBE0-D3(BJ)": 401.7, "r²SCAN-D4": 401.5, "ωB97M(2)": 385.0, "CCSD(T)": 360.9}, "agreement": "The 5 values agree on its sign. They span 41 kJ/mol, or 11% of ωB97M-V's.", "its_parts_kJ_per_mol": {"ωB97M-V electronic energy": 388.6, "spin–orbit shift": 0.0, "PBE0-D3(BJ) zero-point energy": -14.5, "heating to 298 K": 4.6}, "PBE0-D3(BJ)_entropy_at_298_K_J_per_mol_K": 127, "ωB97M-V_Gibbs_energy_at_1_bar_kJ_per_mol": {"298 K": 341, "500 K": 315, "700 K": 290}, "D3(BJ)_dispersion's_part_of_PBE0's_value_kJ_per_mol": 5.3}, "barrier": {"path": "One step, in the reactant's spin, in which a hydrogen moves from the centre to the ligand, which leaves. No other mechanism was searched, and one may be faster.", "search": "It's the lowest found in 16 tries with the learned potential OrbMol-v2, refined in PBE0-D3(BJ). It was followed downhill to both sides in PBE0-D3(BJ) too.", "check_against_measurements": "This reaction counts as unchecked, as the check had too few cases like it. A check on 9 measured activation energies (of β-hydride elimination from alkyls of B, Al and Ga, and of the decay of SiH4, Si2H6 and GeH4) missed its marks, as only 5 gave a saddle in PBE0. With ωB97M-V added for such saddles, 9 of the same cases give one, and ωB97M-V is off by a mean of 10 kJ/mol (6.3%), and most on Si2H6, whose saddle lies under its products. Its changes between like molecules are 83% off, and too few are clear for a verdict.", "from_the_separate_reactants_to_the_saddle_without_tunnelling": {"enthalpy_at_298_K_kJ_per_mol": {"ωB97M-V": 415.2, "PBE0-D3(BJ)": 407.3, "r²SCAN-D4": 393.5, "ωB97M(2)": 422.3, "CCSD(T)": 407.3}, "agreement": "The 5 values agree on its sign. They span 29 kJ/mol, or 7% of ωB97M-V's.", "its_parts_kJ_per_mol": {"ωB97M-V electronic energy": 428.5, "spin–orbit shift": 0.0, "PBE0-D3(BJ) zero-point energy": -14.8, "heating to 298 K": 1.5}, "PBE0-D3(BJ)_entropy_at_298_K_J_per_mol_K": 18, "ωB97M-V_Gibbs_energy_at_1_bar_kJ_per_mol": {"298 K": 410, "500 K": 407, "700 K": 404}, "D3(BJ)_dispersion's_part_of_PBE0's_value_kJ_per_mol": -0.6}, "saddle_in_PBE0-D3(BJ)": {"imaginary_wavenumber_cm⁻¹": 604, "breaking": [{"bond": "B–H", "length_Å": 1.337, "order": 0.5}, {"bond": "B–C", "length_Å": 2.024, "order": 0.6}], "forming": [{"bond": "C–H", "length_Å": 1.263, "order": 0.43}], "moving_hydrogen's_intrinsic_charge_e": 0.21, "centre's_intrinsic_charge_e": -0.23, "atoms_Å": "B 0.000 0.000 0.000; H 0.735 -0.691 -0.646; H -0.877 -0.466 0.895; C -1.598 -2.463 0.133; C -1.749 -3.806 0.444; C -0.997 -4.371 1.465; C -0.097 -3.597 2.185; C 0.060 -2.253 1.880; C -0.677 -1.711 0.842; H -2.184 -2.008 -0.658; H -2.457 -4.412 -0.108; H -1.120 -5.419 1.708; H 0.479 -4.040 2.988; H 0.753 -1.635 2.441"}}, "rates": {"method": "Transition-state theory for this one path, with no tunnelling or recrossing. It's capped where the step or its reverse would outrun the collisions of hard spheres 5 Å across. It's the forward rate alone, in the high-pressure limit, so a small molecule at a reactor's pressure can be far slower, and a surface far faster. The rates aren't checked against measurements, and an error of 10 kJ/mol changes one 8-fold at 300 °C. The methods share their entropies, whose error can be tenfold too, and isn't in the spread.", "200 °C": {"log10_of_the_rate_per_s": {"ωB97M-V": -32.0, "PBE0-D3(BJ)": -31.1, "r²SCAN-D4": -29.6, "ωB97M(2)": -32.7, "CCSD(T)": -31.1}, "spread_across_methods_in_powers_of_ten": 3.2, "in_ωB97M-V": {"set_by": "the saddle", "ΔH_kJ_per_mol": 415, "log10_of_the_prefactor_of_exp(−ΔH/RT)_per_s": 13.9}}, "300 °C": {"log10_of_the_rate_per_s": {"ωB97M-V": -23.9, "PBE0-D3(BJ)": -23.2, "r²SCAN-D4": -21.9, "ωB97M(2)": -24.5, "CCSD(T)": -23.2}, "spread_across_methods_in_powers_of_ten": 2.6, "in_ωB97M-V": {"set_by": "the saddle", "ΔH_kJ_per_mol": 415, "log10_of_the_prefactor_of_exp(−ΔH/RT)_per_s": 14.0}}, "400 °C": {"log10_of_the_rate_per_s": {"ωB97M-V": -18.2, "PBE0-D3(BJ)": -17.6, "r²SCAN-D4": -16.5, "ωB97M(2)": -18.8, "CCSD(T)": -17.6}, "spread_across_methods_in_powers_of_ten": 2.2, "in_ωB97M-V": {"set_by": "the saddle", "ΔH_kJ_per_mol": 415, "log10_of_the_prefactor_of_exp(−ΔH/RT)_per_s": 14.0}}}, "species": [{"species": "BH2Ph", "name": "phenylborane", "formula": "C6H7B", "spin": "singlet", "starts_relaxed": {"by the learned potential": 24, "by DFT, until clearly higher": 1}, "in_PBE0-D3(BJ)": {"bonds_to_the_centre": [{"ligand": "H", "count": 2, "distances_Å": {"B–H": 1.197}, "bond_order": 0.98, "relaxed_force_constant_N_per_m": 370, "ligand's_intrinsic_charge_e": 0.02}, {"ligand": "Ph", "count": 1, "distances_Å": {"B–C": 1.531}, "bond_order": 1.1, "relaxed_force_constant_N_per_m": 437, "ligand's_intrinsic_charge_e": -0.03}], "angles_degrees": {"C–B–H": [120], "H–B–H": [120]}, "centre's_charge_e": {"intrinsic": 0.0, "Bader": 1.93}, "dipole_moment_D": 1.73, "highest_filled_level_eV": -7.58, "orbital_gap_eV": 5.56, "zero_point_energy_kJ_per_mol": 293.7, "entropy_at_298_K_J_per_mol_K": 313, "strongest_harmonic_infrared_bands_[cm⁻¹,km/mol]": [[713, 44], [1302, 157], [1660, 63], [2571, 182], [2650, 122]], "atoms_Å": "B 0.000 0.000 0.000; H 0.915 0.650 0.416; H -0.666 0.427 -0.898; C -1.384 -2.145 0.140; C -1.673 -3.380 0.691; C -0.894 -3.867 1.732; C 0.171 -3.121 2.222; C 0.453 -1.886 1.666; C -0.316 -1.368 0.613; H -1.990 -1.761 -0.674; H -2.502 -3.968 0.315; H -1.117 -4.834 2.166; H 0.774 -3.507 3.034; H 1.283 -1.300 2.044"}}, {"species": "BH", "name": "boron monohydride", "formula": "HB", "spin": "singlet", "spins_tried": ["singlet", "triplet"], "starts_relaxed": {"by the learned potential": 18, "by DFT, until clearly higher": 2}, "in_PBE0-D3(BJ)": {"bonds_to_the_centre": [{"ligand": "H", "count": 1, "distances_Å": {"B–H": 1.234}, "bond_order": 1.0, "relaxed_force_constant_N_per_m": 301, "ligand's_intrinsic_charge_e": 0.01}], "centre's_charge_e": {"intrinsic": -0.01, "Bader": 0.68}, "dipole_moment_D": 1.41, "highest_filled_level_eV": -6.81, "orbital_gap_eV": 4.51, "zero_point_energy_kJ_per_mol": 14.1, "entropy_at_298_K_J_per_mol_K": 172, "strongest_harmonic_infrared_bands_[cm⁻¹,km/mol]": [[2352, 261]], "atoms_Å": "B 0.000 0.000 0.000; H -0.679 0.553 0.870"}}, {"species": "C6H6", "name": "benzene", "formula": "C6H6", "smiles": "c1ccccc1", "spin": "singlet"}], "notes_on_the_results": {"doubts": ["The DFT code warned of BH in r²SCAN-D4 (unstable start), so that method's value is less sure."]}, "run_times": ["search over shapes, conformers and spins, with the learned potential OrbMol-v2, 3 runs (2 to 14 atoms): 12 to 38 s each on 4 vCPUs (AMD EPYC).", "PBE0-D3(BJ) relaxations and vibrations, in the DFT code, 3 runs (2 to 14 atoms): 19 to 94 s each on 4 vCPUs (AMD EPYC).", "single points in four functionals, with PBE0's charges and bond orders, in the DFT code, 4 runs (2 to 14 atoms): 21 to 135 s each on 4 vCPUs (AMD EPYC).", "CCSD(T) in a triple-zeta basis, and MP2 in a quadruple-zeta one, in the DFT code, 3 runs (12 to 14 atoms): 21 to 92 s each on 16 vCPUs (AMD EPYC).", "CCSD(T) in a triple-zeta basis, and MP2 in a quadruple-zeta one, in the DFT code (2 atoms): 8 s on 4 vCPUs (AMD EPYC).", "search for the saddle point, with the learned potential OrbMol-v2 (14 atoms): 105 s on 4 vCPUs (AMD EPYC).", "PBE0-D3(BJ) saddle search and vibrations, in the DFT code (14 atoms): 491 s on 4 vCPUs (AMD EPYC)."]}